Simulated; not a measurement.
{"formula": "BaPd(IO3)4", "space_group": "P1", "property": "the gap and the moments in a hybrid functional", "method": {"name": "a hybrid functional, starting from the crystal as relaxed in r²SCAN", "program": "dft", "settings": {"hybrid": "B3LYP"}, "run_in": "B3LYP", "as_run": ["The DFT code calculated the crystal as relaxed in r²SCAN, with no atom moved, in B3LYP, which has 20% exact exchange at every range, with parameters fitted to molecules."], "in_general": "Bands and any moments are made self-consistent in the hybrid from the ground state's magnetic order, with atoms held and without spin–orbit coupling. The less a crystal screens, the more exact exchange it needs. In our tests against 125 nonmagnetic solids' measured gaps, HSE06 was mostly nearer where PBE0 gave under 5 eV, which averaged 0.5 too wide. PBE0 was nearer above. Beyond 6.5 eV both fell short. The DFT code gives the levels and the moments, and our own scripts find the band edges among them."}, "notes": ["The DFT code calculated the crystal as relaxed in r²SCAN, with no atom moved, in B3LYP, which has 20% exact exchange at every range, with parameters fitted to molecules."], "structure": {"cell": {"a": 5.835, "b": 7.374, "c": 8.109, "alpha": 105.35, "beta": 94.36, "gamma": 112.66}, "sites": [["Ba", "1a", 0.0008, 0.0003, 0.0003], ["Pd", "1a", 0.2191, 0.9977, 0.4747], ["I", "1a", 0.3011, 0.6928, 0.6898], ["I", "1a", 0.3075, 0.6432, 0.1739], ["I", "1a", 0.6111, 0.3441, 0.848], ["I", "1a", 0.6823, 0.308, 0.3425], ["O", "1a", 0.0326, 0.3955, 0.0943], ["O", "1a", 0.0801, 0.7809, 0.5928], ["O", "1a", 0.111, 0.7894, 0.2356], ["O", "1a", 0.1692, 0.697, 0.8862], ["O", "1a", 0.2919, 0.2109, 0.7066], ["O", "1a", 0.3401, 0.2131, 0.3528], ["O", "1a", 0.424, 0.6436, 0.3865], ["O", "1a", 0.483, 0.3109, 0.0417], ["O", "1a", 0.5765, 0.9396, 0.774], ["O", "1a", 0.6306, 0.6018, 0.8781], ["O", "1a", 0.688, 0.0639, 0.2283], ["O", "1a", 0.8121, 0.3393, 0.5637]], "relaxed_in": "r²SCAN", "starting_structure": "a measured one from the Crystallography Open Database"}, "values": {"band_gap_by_B3LYP_in_eV": 4.14}, "notes_on_the_results": {"notes": ["Band gap (B3LYP): 4.14 eV, indirect, from the zone-boundary point k = (0, 0, 0.5) to the zone-boundary point k = (0.5, 0, −0.5). The least direct gap is 4.20 eV, at the zone-boundary point k = (0.5, 0, −0.5). r²SCAN's own gap is 2.35 eV, and its least direct gap is 2.41 eV. Here k is in the reciprocal axes of the conventional cell."]}, "run_times": {"this_calculation": ["B3LYP single point with band energies (18 atoms, 36 k-points, bands at 7 k-points): 66 s on 16 vCPUs (AMD EPYC)."]}}